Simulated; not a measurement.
{"formula": "PbTiO3", "space_group": "P4mm", "property": "relaxed structure and ground state", "method": {"name": "PBEsol", "program": "dft", "in_general": "The crystal is relaxed with density functional theory in a plane-wave PAW code, using PBEsol, a GGA functional, with spin. DFT starts from a learned potential's guess (PET-MAD or PET-OMat) where that lies near the starting structure, and from the starting structure too where the guess goes far. A few collinear magnetic orders are tried wherever a moment survives, and the relaxation keeps the starting symmetry unless such an order lowers it. All this is at 0 K, for perfectly ordered crystals, without zero-point energy, spin–orbit coupling, a Hubbard U or long-range dispersion forces.", "caveats": ["Spin–orbit coupling, which is left out, may narrow this gap. In our tests on 186 insulators with lead, pooled over methods from PBE and r²SCAN to hybrids and G₀W₀, it took 0.3 eV off the gap in the median, and up to 1.4."]}, "values": {"volume_Å3_per_atom": 12.71, "density_g_per_cm3": 7.92, "formation_energy_eV_per_atom": -2.377, "band_gap_eV": 1.7, "least_direct_gap_eV": 2.38, "magnetic_order": "none"}, "structure": {"cell": {"a": 3.859, "c": 4.269}, "sites": [["Pb", "1a", 0, 0, 0], ["Ti", "1b", 0.5, 0.5, 0.4597], ["O", "1b", 0.5, 0.5, 0.8723], ["O", "2c", 0.5, 0, 0.3707]], "relaxed_in": "PBEsol", "starting_structure": "a measured one from the Crystallography Open Database", "before_relaxation": {"space_group": "P4mm", "cell": {"a": 3.899, "c": 4.15}, "sites": [["Pb", "1a", 0, 0, 0], ["Ti", "1b", 0.5, 0.5, 0.4618], ["O", "1b", 0.5, 0.5, 0.887], ["O", "2c", 0.5, 0, 0.385]]}}, "measured": ["Measured at 298 K: a = 3.899 Å and c = 4.150 Å (Yoshiasa et al., Acta Crystallographica B, 2016; COD 2107521). The relaxed volume is 0.8% larger. In the measured cell, the relaxed fractional coordinates put every atom within 0.04 Å of its measured place."], "notes_on_the_results": {"notes": ["Relaxed PbTiO₃: space group P4mm, 5 atoms in the primitive cell, 12.71 Å³ per atom, 7.92 g/cm³", "Neighbours: Pb has 8 O (4 at 2.50 and 4 at 2.78 Å) [4 more O at 3.31 Å]. Ti has 6 O (1 at 1.76, 4 at 1.97 and 1 at 2.51 Å) [TiO₆ octahedron, uneven bonds, angles 79 to 101°]. O1 has 2 Ti at 1.76 and 2.51 Å (180° apart) and 4 Pb at 2.78 Å. O2 has 2 Ti at 1.97 Å (158° apart) and 2 Pb at 2.50 Å. The shortest Pb–Ti distance is 3.36 Å, Pb–Pb 3.86 Å and Ti–Ti 3.86 Å.", "Formation energy: −2.377 eV per atom, from fcc Pb (space group Fm-3m), ω-Ti (space group P6/mmm; PBEsol puts this form 14 meV per atom lower than hcp Ti) and O₂ molecules.", "Magnetism: no moments survive from a start with parallel spins.", "Band gap (PBEsol): 1.70 eV, indirect, from X to Z. The least direct gap is 2.38 eV, at Z. Spin–orbit coupling, which is left out, may narrow this gap. In our tests on 186 insulators with lead, pooled over methods from PBE and r²SCAN to hybrids and G₀W₀, it took 0.3 eV off the gap in the median, and up to 1.4."]}, "run_times": {"this_calculation": ["PBEsol single point, 2 runs (5 atoms): 6 s (588 k-points) and 7 s (150 k-points, spin-polarised) on 4 vCPUs (Intel Xeon).", "PBEsol relaxation (5 atoms, 150 k-points, 8 steps): 9 s on 4 vCPUs (Intel Xeon).", "PBEsol single point with band energies, 2 runs (5 atoms, 150 k-points): 3 s (bands at 8 k-points) and 4 s (bands at 91 k-points) on 4 vCPUs (AMD EPYC).", "Together these used 1.9 vCPU-minutes."]}}